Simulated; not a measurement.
{"formula": "Ba3Pt2In", "space_group": "P2_1/c", "property": "relaxed structure and formation energy", "method": {"name": "r²SCAN", "program": "our DFT code", "known_error": "On alloys and other crystals with few anions or none in our tests, it missed measured formation enthalpies by 0.05 eV per atom and volumes by 1.5% on average. Its competing phases and elements may have used any of our builds. Put on one zero, their energies agreed within 0.13 meV per atom in nine of ten, but about one magnetic run in fifty ended in another state."}, "notes": ["The values with spin–orbit coupling rest on a further run, with no atom moved. All the others leave it out. In our tests on six compounds, our DFT code and VASP differed by 0.01 eV per atom on average in the coupling's effect on the formation energy.", "The hull is built from a list of measured and predicted phases of these elements, in the same method. Most of those were relaxed by a learned potential and then loosely by DFT, which in a few left the potential's cell as it was.", "In our tests the cohesive energies of 22 transition metals missed by 0.4 eV per atom on average, and a compound carries its elements' errors in proportion.", "The states at the Fermi level are averaged over about 0.1 eV.", "A label such as Ba1 counts that element's sites, in the structure's order.", "The formation energy is relative to bcc Ba, fcc Pt and tetragonal In.", "Our list of phases has no other structure of this formula, so none was compared."], "structure": {"cell": {"a": 9.635, "b": 8.981, "c": 12.527, "beta": 129.87}, "sites": [["Ba", "4e", 0.2115, 0.1898, 0.1524], ["Ba", "4e", 0.2367, 0.5159, 0.9565], ["Ba", "4e", 0.2555, 0.5289, 0.4019], ["Pt", "4e", -0.0136, 0.2236, 0.8148], ["Pt", "4e", 0.4651, 0.492, 0.2727], ["In", "4e", 0.3302, 0.7215, 0.7252]], "relaxed_in": "r²SCAN", "before_relaxation": {"source": "a calculated one from the Alexandria database", "space_group": "P2_1/c", "cell": {"a": 9.113, "b": 9.477, "c": 11.948, "beta": 124.6}, "sites": [["Ba", "4e", 0.2168, 0.2268, 0.1483], ["Ba", "4e", 0.2417, 0.5273, 0.9314], ["Ba", "4e", 0.2531, 0.529, 0.4057], ["Pt", "4e", 0.0044, 0.2432, 0.8122], ["Pt", "4e", 0.4795, 0.5017, 0.2577], ["In", "4e", 0.3119, 0.7323, 0.7008]]}}, "values": {"formation_energy_eV_per_atom": -0.753, "energy_above_hull_meV_per_atom": 38, "cohesive_energy_eV_per_atom": 4.06, "band_gap_eV": 0.0, "states_at_fermi_level_per_eV_per_atom": 0.57, "unenhanced_sommerfeld_coefficient_mJ_per_K2_per_mol_of_atoms": 1.33, "density_g_per_cm3": 7.32, "volume_Å3_per_atom": 34.66, "magnetic_order": "none", "formation_energy_with_spin_orbit_eV_per_atom": -0.716, "band_gap_with_spin_orbit_eV": 0.0, "states_at_fermi_level_with_spin_orbit_per_eV_per_atom": 0.54, "dimensions_of_bonding": 3, "is_polar": false, "nearest_neighbours_Å": {"Pt–In": 2.74, "Ba–Pt": 3.07}, "neighbours": {"Ba1": "4 Pt (3 at 3.16 to 3.31 and 1 at 3.89 Å), 2 In at 3.72 and 3.80 Å and 4 Ba at 3.93 to 4.19 Å", "Ba2": "3 Pt (1 at 3.07, 1 at 3.21 and 1 at 3.22 Å), 3 In (1 at 3.72, 1 at 4.00 and 1 at 4.06 Å) and 4 Ba at 3.93 to 4.17 Å", "Ba3": "4 Pt at 3.07 to 3.32 Å, 1 In at 3.53 Å and 3 Ba (1 at 3.70, 1 at 3.94 and 1 at 3.95 Å)", "Pt1": "1 In at 2.76 Å and 6 Ba (5 at 3.07 to 3.31 and 1 at 3.89 Å)", "Pt2": "2 In at 2.74 and 2.77 Å (153° apart) and 5 Ba at 3.07 to 3.32 Å", "In": "3 Pt (1 at 2.74, 1 at 2.76 and 1 at 2.77 Å) and 4 Ba (1 at 3.53, 2 at 3.72 and 1 at 3.80 Å)"}, "lowest_mixture_of_other_formulas": [{"formula": "BaPt", "space_group": "P6_3/mmc", "share_of_atoms": 0.5, "formation_energy_eV_per_atom": -0.893, "structure_is_from": "the Materials Project"}, {"formula": "BaIn2", "space_group": "Imma", "share_of_atoms": 0.25, "formation_energy_eV_per_atom": -0.655, "structure_is_from": "the Materials Project"}, {"formula": "Ba2Pt", "space_group": "R-3m", "share_of_atoms": 0.25, "formation_energy_eV_per_atom": -0.723, "structure_is_from": "Alexandria"}], "energy_above_that_mixture_meV_per_atom": 38}, "notes_on_the_results": {"notes": ["DFT reaches this structure both by itself and after a learned potential has taken the relaxation's first steps. No distortion of lower symmetry was looked for, except any that an order of spins or orbitals brings, so the crystal may be unstable against one.", "No lower state came from starting with parallel spins."]}, "run_times": {"relaxation_and_ground_state": ["The learned potential PET-MAD, first guess at the structure, which DFT may not use (24 atoms): 12 s on 4 vCPUs (Intel Xeon).", "Our DFT code, r²SCAN single point, 6 runs (24 atoms): from 9 s (36 k-points, light settings) to 49 s (36 k-points, spin-polarised, light settings) on 16 vCPUs (Intel Xeon), summing to 3.4 min.", "Our DFT code, r²SCAN relaxation, 3 runs (24 atoms): from 23 s (3×3×3 k-mesh, 2 steps) to 57 s (54 k-points, 6 steps) on 16 vCPUs (Intel Xeon), summing to 1.9 min.", "Our DFT code, r²SCAN single point with band energies (24 atoms, 60 k-points, bands at 123 k-points): 2.5 min on 16 vCPUs (Intel Xeon).", "Our DFT code, r²SCAN single point with density of states (24 atoms, 24 k-points, 192-point k-mesh for the density of states): 41 s on 16 vCPUs (Intel Xeon).", "Our DFT code, r²SCAN+SOC single point with density of states (24 atoms, 24 k-points, 192-point k-mesh for the density of states): 2.1 min on 16 vCPUs (Intel Xeon).", "Together these used 2.8 vCPU-hours."]}}